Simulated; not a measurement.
{"formula": "BaAgTeF", "space_group": "P4/nmm", "property": "phonon spectrum", "method": {"name": "harmonic phonons by finite displacements in r²SCAN+rVV10", "program": "The DFT code for the forces and phonopy 4.13 for the interpolation, with our own scripts for the force constants and sums", "known_error": "In our tests of r²SCAN on insulators without moments, the highest optical frequency at Γ, without any longitudinal shift, was typically 1.3% from the measured one (91 crystals) and the entropy at 298 K 1.2% (62), with nine in ten within about 6 and 4%, but one soft polar mode was 30% too low."}, "notes": ["The force constants are from frozen waves at 8 distinct wavevectors, on a superlattice that is at least 12 Å across.", "The LO–TO splitting is from Born charges and ε∞ found by perturbation theory with r²SCAN.", "The optical frequencies at Γ are without the shift of the longitudinal modes.", "The sums over the modes are given whether or not the crystal survives to each temperature, and leave out anharmonicity and thermal expansion.", "An instability between the calculated wavevectors could be missed, as could a weak one to a uniform strain.", "The Debye temperature is that of a Debye spectrum with the same mean frequency, and can lie far from the usual one, which rests on the sound waves.", "The dispersion's lines are in the reciprocal axes of the conventional cell, and run from Γ up to the wave that doubles the primitive cell. A point with * is interpolated, which is least sure for the lowest branches, and can make a real mode imaginary. At ζ = 0 the longitudinal modes have their shift for that direction.", "The values leave out spin–orbit coupling.", "The remaining notes are on the crystal's structure and ground state.", "r²SCAN+rVV10 puts Cu's and Ag's filled d levels too high, so such a compound's gap is typically 0.6 to 1.1 eV too narrow, and can close.", "With spin–orbit coupling a gap in r²SCAN+rVV10 is usually too narrow, so it needn't be nearer the real one than the gap without."], "structure": {"origin_choice": 2, "cell": {"a": 4.529, "c": 9.544}, "sites": [["Ag", "2a", 0.75, 0.25, 0], ["Ba", "2c", 0.25, 0.25, 0.3538], ["Te", "2c", 0.25, 0.25, 0.8129], ["F", "2b", 0.75, 0.25, 0.5]], "relaxed_in": "r²SCAN+rVV10", "starting_structure": "a calculated one from the Materials Project"}, "values": {"has_imaginary_modes": false, "highest_frequency_cm-1": 319, "optical_frequencies_at_gamma_cm-1": [34, 34, 58, 58, 68, 75, 89, 89, 100, 100, 107, 111, 122, 122, 132, 202, 202, 205, 232, 232, 249], "highest_longitudinal_frequency_at_gamma_cm-1": 319, "frequencies_at_zone_boundary_cm-1": {"Z": [18, 18, 34, 34, 41, 53, 60, 60, 75, 81, 81, 106, 106, 114, 121, 121, 127, 133, 202, 202, 204, 232, 232, 319], "X": [37, 37, 39, 39, 61, 61, 72, 72, 79, 79, 106, 106, 118, 118, 120, 120, 137, 137, 211, 211, 217, 217, 242, 242], "R": [40, 40, 44, 44, 61, 61, 63, 63, 79, 79, 106, 106, 116, 116, 129, 129, 132, 132, 210, 210, 217, 217, 244, 244], "M": [40, 40, 50, 50, 59, 59, 76, 76, 90, 90, 114, 114, 124, 124, 125, 125, 140, 140, 191, 191, 205, 205, 267, 267], "A": [40, 40, 52, 52, 59, 59, 75, 75, 85, 85, 118, 118, 125, 125, 126, 126, 138, 138, 191, 191, 206, 206, 266, 266]}, "dispersion_cm-1": {"(ζ, 0, 0)": {"ζ = 0": [0, 0, 0, 34, 34, 58, 58, 68, 75, 89, 89, 100, 107, 111, 119, 122, 122, 132, 202, 205, 232, 232, 239, 249], "ζ = 1/8*": [16, 17, 32, 36, 41, 57, 59, 63, 74, 89, 97, 101, 106, 112, 121, 123, 124, 129, 203, 205, 229, 231, 240, 247], "ζ = 1/4*": [28, 35, 39, 44, 49, 57, 64, 65, 72, 88, 101, 105, 113, 114, 117, 123, 127, 131, 205, 206, 222, 228, 242, 245], "ζ = 3/8*": [36, 39, 40, 41, 53, 62, 67, 71, 78, 85, 103, 109, 111, 116, 120, 126, 128, 137, 207, 211, 215, 223, 243, 243], "ζ = 1/2": [37, 37, 39, 39, 61, 61, 72, 72, 79, 79, 106, 106, 118, 118, 120, 120, 137, 137, 211, 211, 217, 217, 242, 242]}, "(ζ, ζ, 0)": {"ζ = 0": [0, 0, 0, 34, 34, 58, 58, 68, 75, 89, 89, 100, 107, 111, 119, 122, 122, 132, 202, 205, 232, 232, 239, 249], "ζ = 1/8*": [22, 26, 38, 42, 43, 57, 60, 61, 72, 95, 97, 105, 105, 112, 122, 124, 124, 127, 201, 205, 227, 228, 244, 248], "ζ = 1/4": [36, 36, 42, 50, 53, 57, 64, 74, 76, 99, 106, 110, 115, 116, 123, 125, 129, 129, 197, 205, 213, 219, 253, 254], "ζ = 3/8*": [36, 37, 49, 51, 58, 60, 68, 76, 85, 93, 113, 120, 121, 122, 124, 127, 132, 136, 193, 198, 205, 211, 262, 263], "ζ = 1/2": [40, 40, 50, 50, 59, 59, 76, 76, 90, 90, 114, 114, 124, 124, 125, 125, 140, 140, 191, 191, 205, 205, 267, 267]}, "(0, 0, ζ)": {"ζ = 0": [0, 0, 0, 34, 34, 58, 58, 75, 75, 89, 89, 100, 100, 107, 122, 122, 130, 132, 202, 202, 205, 232, 232, 319], "ζ = 1/8*": [7, 7, 12, 34, 34, 58, 58, 73, 75, 88, 88, 102, 102, 108, 122, 122, 130, 132, 202, 202, 205, 232, 232, 319], "ζ = 1/4*": [13, 13, 24, 34, 34, 59, 59, 67, 75, 85, 85, 104, 104, 111, 121, 121, 128, 133, 202, 202, 204, 232, 232, 319], "ζ = 3/8*": [16, 16, 34, 34, 35, 59, 60, 60, 75, 82, 82, 105, 105, 113, 121, 121, 127, 133, 202, 202, 204, 232, 232, 319], "ζ = 1/2": [18, 18, 34, 34, 41, 53, 60, 60, 75, 81, 81, 106, 106, 114, 121, 121, 127, 133, 202, 202, 204, 232, 232, 319]}}, "density_of_states": {"bin_width_cm-1": 20, "percent_of_modes": [0, 10, 12, 14, 6, 16, 17, 0, 0, 2, 12, 4, 6, 1, 0, 0]}, "mean_frequency_cm-1": 120, "mean_frequency_by_element_cm-1": {"Ag": 65, "Ba": 96, "Te": 101, "F": 217}, "debye_temperature_of_the_mean_frequency_K": 230, "widest_gap_cm-1": 51, "branch_groups": [{"branches": 18, "range_cm-1": [0, 140], "kinetic_energy_percent": {"Ag": 33, "Te": 33, "Ba": 32}}, {"branches": 6, "range_cm-1": [191, 319], "kinetic_energy_percent": {"F": 95}}], "zero_point_energy_meV_per_atom": 22.3, "vibrational_free_energy_meV_per_atom": {"50 K": 21, "100 K": 13, "200 K": -15, "298 K": -55, "600 K": -221, "1000 K": -501}, "vibrational_entropy_J_per_K_mol_atoms": {"50 K": 8.4, "100 K": 19.3, "200 K": 34.1, "298 K": 43.5, "600 K": 60.7, "1000 K": 73.3}, "isochoric_heat_capacity_J_per_K_mol_atoms": {"50 K": 12.1, "100 K": 19.1, "200 K": 23.1, "298 K": 24.1, "600 K": 24.7, "1000 K": 24.9}, "isochoric_specific_heat_at_298_K_J_per_g_K": 0.246, "mean_on_site_force_constant_N_per_m": {"Ag": 33, "Ba": 87, "Te": 86, "F": 54}, "rms_displacement_along_one_axis_at_298_K_Å": {"Ag": 0.166, "Ba": 0.107, "Te": 0.118, "F": 0.12}, "rms_displacement_along_one_axis_at_0_K_Å": {"Ag": 0.054, "Ba": 0.039, "Te": 0.041, "F": 0.067}, "rms_displacement_by_axis_at_298_K_Å": {"Ag": {"c": 0.147, "perpendicular to c": 0.176}, "Ba": {"c": 0.122, "perpendicular to c": 0.099}, "Te": {"c": 0.132, "perpendicular to c": 0.11}, "F": {"c": 0.125, "perpendicular to c": 0.117}}}, "ground_state": {"method": "r²SCAN+rVV10", "program": "dft", "energy_above_hull_meV_per_atom": 0, "magnetic_order": "none"}, "notes_on_the_results": {"notes": ["The zone's boundary is listed only where a wave doubles the cell. The softest mode there has 35% of its kinetic energy on Ag, 31% on Ba and 31% on Te, and moves the atoms mostly perpendicular to c. Ag moves furthest."]}, "run_times": {"this_property": ["r²SCAN+rVV10 single point, 9 runs (8 atoms, 128 k-points): 13 to 26 s each on 4 vCPUs (AMD EPYC), summing to 3.3 min.", "r²SCAN+rVV10 single point, 23 runs: from 12 s (16 atoms, 64 k-points) to 69 s (32 atoms, 32 k-points) on 16 vCPUs, summing to 11 min.", "r²SCAN DFPT permittivity and Born charges with their ground state (8 atoms, 72 k-points, further k-points of its own for the field's response): 64 s on 4 vCPUs (AMD EPYC).", "phonopy, phonon spectrum and thermal properties from given force constants (8 atoms): 2 s on 4 vCPUs (Intel Xeon).", "phonopy, phonon density of states from given force constants (8 atoms): 2 s on 4 vCPUs (Intel Xeon).", "phonopy, phonon dispersion from given force constants (8 atoms): 1 s on 4 vCPUs (Intel Xeon).", "Together these used 3.1 vCPU-hours."]}}